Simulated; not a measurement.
{"material": "amorphous In₅₈Ga₂₄Mg₁₈ oxide", "nominal_atomic_percent": {"Ga": 9.96, "In": 24.07, "Mg": 7.47, "O": 58.51}, "how_its_cells_were_made": "The learned potential PET-MAD-S 1.6 cooled 6 melts of about 100 atoms (starting temperature 3200 to 4100 K) at 71 to 680 K/ps, with its pressure corrected to DFT's, to 45% of their starting temperature, and then to 300 K in a few ps. VASP, in r²SCAN+rVV10 without spin, then relaxed each glass's atoms and volume at 0 K. Springs kept the hot anions from pairing. So fast a quench leaves more disorder than a real glass has, and the composition may really crystallise or unmix.", "cell": "Number 4 of 6. One cell's values scatter about the glass's.", "atoms_in_the_cell": {"Ga": 10, "In": 24, "Mg": 8, "O": 59}, "structure": {"method": "A learned potential's quench, last relaxed in r²SCAN+rVV10 by our DFT code.", "cubic_cell_side_angstrom": 10.861, "positions_angstrom": {"Ga": [[0.86, 9.35, 10.26], [2.69, 0.76, 6.07], [6.37, 2.37, 9.89], [1.76, 0.82, 1.73], [6.44, 5.83, 9.78], [10.78, 1.1, 5.11], [10.41, 1.12, 10.38], [8.07, 5.06, 4.62], [2.98, 9.09, 8.18], [8.0, 10.59, 9.75]], "In": [[0.04, 6.05, 4.24], [9.63, 6.36, 7.42], [4.86, 0.42, 2.91], [5.79, 5.87, 6.98], [4.75, 8.87, 5.18], [5.67, 0.57, 6.94], [1.19, 6.96, 1.4], [5.61, 3.22, 5.14], [7.89, 0.65, 4.42], [4.06, 8.59, 0.6], [1.59, 6.36, 9.17], [1.81, 9.23, 4.1], [9.17, 4.13, 9.91], [6.31, 6.1, 2.07], [9.24, 8.66, 4.95], [2.52, 3.33, 3.7], [10.11, 3.4, 2.6], [3.74, 3.28, 7.95], [8.94, 7.34, 0.17], [0.61, 3.01, 7.67], [2.53, 6.03, 6.23], [4.09, 4.75, 0.12], [3.36, 0.95, 9.92], [7.35, 8.52, 7.9]], "Mg": [[1.44, 3.53, 0.18], [8.4, 2.96, 7.03], [3.69, 6.56, 3.42], [8.07, 1.4, 1.41], [6.81, 8.77, 2.78], [10.04, 9.81, 2.18], [10.48, 10.2, 7.35], [5.76, 3.25, 2.24]], "O": [[6.71, 1.53, 2.79], [4.24, 1.97, 6.21], [9.06, 3.05, 0.9], [0.51, 6.47, 6.25], [0.08, 2.81, 9.83], [6.88, 4.47, 3.36], [10.62, 8.53, 0.7], [1.59, 2.14, 5.11], [5.04, 1.74, 8.77], [2.79, 7.92, 2.29], [10.11, 1.91, 6.67], [1.27, 0.31, 10.76], [3.51, 0.84, 1.27], [3.08, 3.05, 10.14], [0.88, 10.56, 2.78], [5.25, 6.72, 0.12], [9.73, 4.29, 4.44], [8.73, 6.66, 5.19], [9.39, 10.59, 5.63], [1.31, 2.68, 1.99], [7.87, 5.51, 10.86], [5.75, 7.89, 6.73], [8.4, 9.72, 3.29], [7.07, 1.9, 5.93], [10.79, 5.5, 2.15], [9.73, 4.34, 7.8], [9.71, 0.07, 9.05], [10.36, 6.34, 9.58], [7.85, 8.75, 9.97], [7.11, 4.48, 6.1], [5.54, 7.41, 3.65], [3.85, 9.79, 9.7], [7.42, 6.41, 8.29], [9.32, 8.43, 7.16], [4.28, 4.74, 6.09], [3.43, 10.57, 4.29], [7.7, 3.04, 8.88], [1.11, 10.53, 5.8], [4.41, 2.58, 3.51], [3.81, 10.15, 6.9], [5.4, 9.6, 1.78], [1.13, 9.38, 8.45], [4.43, 5.06, 2.2], [2.02, 4.6, 7.86], [2.14, 5.3, 4.14], [7.0, 0.88, 10.74], [5.07, 4.93, 8.85], [3.03, 7.7, 5.02], [9.5, 0.26, 0.84], [0.04, 8.12, 3.71], [7.91, 7.36, 1.98], [6.1, 10.41, 4.9], [2.25, 1.59, 7.9], [5.82, 3.53, 0.34], [2.12, 7.99, 10.57], [2.05, 5.37, 0.14], [9.7, 1.59, 3.63], [3.03, 7.24, 7.96], [7.07, 10.52, 8.09]]}}, "density": {"method": "The volume that VASP's r²SCAN+rVV10 gave after the learned potential's quench.", "known_error": "It was 4% from the measured density (root mean square) in 45 oxide glasses and dense films.", "g_per_cm3": 5.95}, "thermal_conductivity": {"method": "Calculated by the harmonic theory of Allen and Feldman, in r²SCAN+rVV10 without spin, by our plane-wave PAW DFT code. That relaxed the cell's atoms again at its volume, to 0.003 eV/Å, and found its force constants by perturbation theory, at 500 eV and Γ. They were interpolated to 4×4×4 wavevectors, with the long-ranged forces of the Born charges. A mode's diffusivity sums its couplings to the others by the heat flux, and we gave that sum's delta function a Gaussian's standard deviation of 1.1 meV, which is four spacings of the lower half of the modes. The modes have Bose–Einstein statistics, and the structure is frozen at every temperature. Anharmonicity, the long free paths of sound waves, any electrons' heat and a film's interfaces are left out.", "known_error": "It usually reads low, and it failed its check on films. For about 55 bulk oxide glasses at room temperature, it gave a median 0.8 of the measured value, and 0.65 to 1.1 for eight in ten. About a quarter of those were measured as diffusivities, which we multiplied by our own heat capacities. For 19 oxide and nitride films the median was 0.8 too, but that range was 0.5 to 1.6, and it predicted the changes between one laboratory's films no better than assuming none. In–Zn and In–Ga–Zn oxides read 0.45 to 0.75, and no oxide of Hf or Zr could be checked. Other temperatures are nearly unchecked, and the cold values can be much lower still, as Si₃N₄'s was at 100 K.", "at_300_k_w_per_m_k": 0.805, "along_x_y_and_z_at_300_k_w_per_m_k": [0.839, 0.82, 0.757], "by_temperature_w_per_m_k": {"100 K": 0.444, "150 K": 0.587, "200 K": 0.688, "250 K": 0.757, "300 K": 0.805, "400 K": 0.863, "500 K": 0.895, "600 K": 0.913}}, "dielectric_response": {"method": "Perturbation theory in r²SCAN+rVV10 by our DFT code, on a shifted 2×2×2 mesh, with the ions' part from the harmonic modes at Γ. One soft mode can dominate that part in a cell.", "known_error": "These weren't themselves checked against measurements. In 356 oxide cells both constants were a median 2% above those of a method in VASP, whose static constant erred by about 25% against measured oxides. That one was 1.6 to 1.8 times too high for five of nine films with much La or Zr, and only 0.4 to 0.6 of the four highest measured constants, those of Nb₂O₅, SrTa₂O₆, LaLuO₃ and a bismuth borate.", "electronic_dielectric_constant": 4.06, "static_dielectric_constant": 16.0, "mean_born_charges_e": {"Ga": 2.88, "In": 3.2, "Mg": 2.05, "O": -2.07}}, "notes_on_the_results": {"remarks": ["1 of the 6 melts showed Bragg peaks at first, and ended amorphous only when cooled again, faster."]}, "run_times": ["r²SCAN+rVV10 relaxation, perturbation theory with a field and Allen–Feldman sums in our DFT code (101 atoms): 571 s on 16 vCPUs (AMD EPYC)."]}